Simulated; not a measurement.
{"series": "As on S in HfS₂", "what_changes": "the dopant's concentration, and with it the shape of its ordered array", "about": "These values are gathered from the members' own records, and the series may have further members that aren't given here. A pair of members is compared in the methods that have both. The methods disagree on it if two put it in opposite orders, each by more than any stated margin, and it's otherwise too close to tell if one is within that margin. Signs are counted likewise. A percentage is null where the mean size is within the margin. Agreement between methods doesn't show that they're right.", "quantities": [{"quantity": "free electrons for each dopant, with holes negative", "methods_and_checks": ["Plane-wave PAW calculations in VASP 6.6.1 (our patched build) of ordered supercells with the undoped lattice, on r²SCAN's structures (with rVV10 in a layered host), with no spin–orbit coupling. Our own script unfolds their bands onto the host's."], "members": [{"member": "1.04% of the S sites (3.1×10²⁰ cm⁻³)", "note": "In r²SCAN, TASK and LAK it has a moment. In r²SCAN and LAK a band edge isn't well defined. In TASK other states lie between the host's edges, so the cell's own gap is narrower.", "r²SCAN": 0.0, "TASK": 0.0, "LAK": 0.0}, {"member": "2.08% of the S sites (6.2×10²⁰ cm⁻³)", "note": "In HSE06, r²SCAN, TASK and LAK it has a moment. In HSE06, r²SCAN, TASK and LAK a band edge isn't well defined.", "HSE06": 0.0, "r²SCAN": 0.0, "TASK": 0.0, "LAK": 0.0}, {"member": "5.56% of the S sites (1.7×10²¹ cm⁻³)", "note": "In HSE06, TASK and LAK it has a moment. In r²SCAN, TASK and LAK its carriers are neither clearly free nor clearly bound. In HSE06, r²SCAN, TASK and LAK a band edge isn't well defined.", "HSE06": 0.0}], "agreement": {"margin": 0.15, "all methods": {"on_each_member's_sign": {"agree": 0, "disagree": 0, "too_close_to_tell": 2}, "on_each_pair's_order": {"agree": 0, "disagree": 0, "too_close_to_tell": 1}}, "TASK against r²SCAN": {"on_each_member's_sign": {"agree": 0, "disagree": 0, "too_close_to_tell": 2}, "on_each_pair's_order": {"agree": 0, "disagree": 0, "too_close_to_tell": 1}, "mean_difference": 0.0, "mean_absolute_difference_as_percent_of_the_mean_size": null, "mean_absolute_difference_in_changes_between_members_as_percent_of_their_mean_size": null}, "LAK against r²SCAN": {"on_each_member's_sign": {"agree": 0, "disagree": 0, "too_close_to_tell": 2}, "on_each_pair's_order": {"agree": 0, "disagree": 0, "too_close_to_tell": 1}, "mean_difference": 0.0, "mean_absolute_difference_as_percent_of_the_mean_size": null, "mean_absolute_difference_in_changes_between_members_as_percent_of_their_mean_size": null}}}, {"quantity": "the gap between the cell's own filled and empty bands, at the undoped lattice, in eV", "methods_and_checks": ["Plane-wave PAW calculations in VASP 6.6.1 (our patched build) of ordered supercells with the undoped lattice, on r²SCAN's structures (with rVV10 in a layered host), with no spin–orbit coupling. Our own script unfolds their bands onto the host's. It's over the k-points that were run, and counts the dopant's own bands. It's negative where they overlap, and isn't given where the carriers are clearly free or a band is partly filled."], "members": [{"member": "1.04% of the S sites (3.1×10²⁰ cm⁻³)", "note": "In r²SCAN, TASK and LAK it has a moment. In r²SCAN and LAK a band edge isn't well defined. In TASK other states lie between the host's edges, so the cell's own gap is narrower.", "r²SCAN": 0.367, "TASK": 0.536, "LAK": 0.672}, {"member": "2.08% of the S sites (6.2×10²⁰ cm⁻³)", "note": "In HSE06, r²SCAN, TASK and LAK it has a moment. In HSE06, r²SCAN, TASK and LAK a band edge isn't well defined.", "HSE06": 0.769, "r²SCAN": 0.305, "TASK": 0.495, "LAK": 0.625}, {"member": "5.56% of the S sites (1.7×10²¹ cm⁻³)", "note": "In HSE06, TASK and LAK it has a moment. In r²SCAN, TASK and LAK its carriers are neither clearly free nor clearly bound. In HSE06, r²SCAN, TASK and LAK a band edge isn't well defined.", "HSE06": 0.401, "LAK": -0.212}], "agreement": {"margin": 0.01, "all methods": {"on_each_member's_sign": {"agree": 2, "disagree": 1}, "on_each_pair's_order": {"agree": 2, "disagree": 0}}, "r²SCAN against LAK": {"on_each_member's_sign": {"agree": 2, "disagree": 0}, "on_each_pair's_order": {"agree": 1, "disagree": 0}, "mean_difference": -0.312, "mean_absolute_difference_as_percent_of_the_mean_size": 48.2, "mean_absolute_difference_in_changes_between_members_as_percent_of_their_mean_size": 31.9}, "TASK against LAK": {"on_each_member's_sign": {"agree": 2, "disagree": 0}, "on_each_pair's_order": {"agree": 1, "disagree": 0}, "mean_difference": -0.133, "mean_absolute_difference_as_percent_of_the_mean_size": 20.5, "mean_absolute_difference_in_changes_between_members_as_percent_of_their_mean_size": 12.8}, "HSE06 against LAK": {"on_each_member's_sign": {"agree": 1, "disagree": 1}, "on_each_pair's_order": {"agree": 1, "disagree": 0}, "mean_difference": 0.379, "mean_absolute_difference_as_percent_of_the_mean_size": 90.4, "mean_absolute_difference_in_changes_between_members_as_percent_of_their_mean_size": 56.0}}}, {"quantity": "the lattice's mean linear strain over the dopants' density, in Å³", "methods_and_checks": ["r²SCAN+rVV10 in VASP 6.6.1 (our patched build): the stress of an ordered supercell, relaxed at the undoped lattice, over the host's stiffness. Against measured lattices, for 17 dopants in Si, Ge, diamond, GaAs, GaSb and two oxides, the median error in the strain over the dopants' density was 0.25 Å³, or 9%, with every sign right, which passed our check. In those oxides, Nb's in SrTiO₃ was 1% too large, and Sn's in In₂O₃ 37% too small. It has no layered host."], "members": [{"member": "1.04% of the S sites (3.1×10²⁰ cm⁻³)", "note": "In r²SCAN, TASK and LAK it has a moment. In r²SCAN and LAK a band edge isn't well defined. In TASK other states lie between the host's edges, so the cell's own gap is narrower.", "r²SCAN+rVV10": -0.22}, {"member": "2.08% of the S sites (6.2×10²⁰ cm⁻³)", "note": "In HSE06, r²SCAN, TASK and LAK it has a moment. In HSE06, r²SCAN, TASK and LAK a band edge isn't well defined.", "r²SCAN+rVV10": -0.16}, {"member": "5.56% of the S sites (1.7×10²¹ cm⁻³)", "note": "In HSE06, TASK and LAK it has a moment. In r²SCAN, TASK and LAK its carriers are neither clearly free nor clearly bound. In HSE06, r²SCAN, TASK and LAK a band edge isn't well defined.", "r²SCAN+rVV10": -2.11}]}, {"quantity": "the strain across c over the dopants' density, in Å³", "methods_and_checks": ["r²SCAN+rVV10 in VASP 6.6.1 (our patched build): the stress of an ordered supercell, relaxed at the undoped lattice, over the host's stiffness. Against measured lattices, for 17 dopants in Si, Ge, diamond, GaAs, GaSb and two oxides, the median error in the strain over the dopants' density was 0.25 Å³, or 9%, with every sign right, which passed our check. In those oxides, Nb's in SrTiO₃ was 1% too large, and Sn's in In₂O₃ 37% too small. It has no layered host."], "members": [{"member": "1.04% of the S sites (3.1×10²⁰ cm⁻³)", "note": "In r²SCAN, TASK and LAK it has a moment. In r²SCAN and LAK a band edge isn't well defined. In TASK other states lie between the host's edges, so the cell's own gap is narrower.", "r²SCAN+rVV10": 2.84}, {"member": "2.08% of the S sites (6.2×10²⁰ cm⁻³)", "note": "In HSE06, r²SCAN, TASK and LAK it has a moment. In HSE06, r²SCAN, TASK and LAK a band edge isn't well defined.", "r²SCAN+rVV10": 2.85}, {"member": "5.56% of the S sites (1.7×10²¹ cm⁻³)", "note": "In HSE06, TASK and LAK it has a moment. In r²SCAN, TASK and LAK its carriers are neither clearly free nor clearly bound. In HSE06, r²SCAN, TASK and LAK a band edge isn't well defined.", "r²SCAN+rVV10": 1.54}]}, {"quantity": "the strain along c over the dopants' density, in Å³", "methods_and_checks": ["r²SCAN+rVV10 in VASP 6.6.1 (our patched build): the stress of an ordered supercell, relaxed at the undoped lattice, over the host's stiffness. Against measured lattices, for 17 dopants in Si, Ge, diamond, GaAs, GaSb and two oxides, the median error in the strain over the dopants' density was 0.25 Å³, or 9%, with every sign right, which passed our check. In those oxides, Nb's in SrTiO₃ was 1% too large, and Sn's in In₂O₃ 37% too small. It has no layered host."], "members": [{"member": "1.04% of the S sites (3.1×10²⁰ cm⁻³)", "note": "In r²SCAN, TASK and LAK it has a moment. In r²SCAN and LAK a band edge isn't well defined. In TASK other states lie between the host's edges, so the cell's own gap is narrower.", "r²SCAN+rVV10": -6.34}, {"member": "2.08% of the S sites (6.2×10²⁰ cm⁻³)", "note": "In HSE06, r²SCAN, TASK and LAK it has a moment. In HSE06, r²SCAN, TASK and LAK a band edge isn't well defined.", "r²SCAN+rVV10": -6.19}, {"member": "5.56% of the S sites (1.7×10²¹ cm⁻³)", "note": "In HSE06, TASK and LAK it has a moment. In r²SCAN, TASK and LAK its carriers are neither clearly free nor clearly bound. In HSE06, r²SCAN, TASK and LAK a band edge isn't well defined.", "r²SCAN+rVV10": -9.42}]}]}